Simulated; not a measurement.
{"formula": "C10H21Br2N3", "space_group": "P2_1", "property": "band gap", "method": {"name": "HSE06, without phonons or spin–orbit coupling, but for the values that name the coupling", "program": "dft", "known_error": "In our tests on crystals of molecules or rare-gas atoms, HSE06's gap was 2 to 4.6 eV narrower than our G₀W₀'s and 3.8 narrower than one measured band gap, though 0.3 above one edge of absorption."}, "notes": ["Coordinates of k are in the reciprocal axes of the conventional cell."], "structure": {"cell": {"a": 5.843, "b": 10.949, "c": 10.898, "beta": 93.66}, "sites": [["C", "2a", 0.0262, 0, 0.391], ["C", "2a", 0.0299, 0.4597, 0.1739], ["C", "2a", 0.1075, 0.794, 0.1081], ["C", "2a", 0.1124, 0.9391, 0.9277], ["C", "2a", 0.1648, 0.112, 0.3597], ["C", "2a", 0.1545, 0.917, 0.4841], ["C", "2a", 0.1714, 0.8839, 0.2096], ["C", "2a", 0.1881, 0.3181, 0.0633], ["C", "2a", 0.203, 0.5384, 0.5618], ["C", "2a", 0.4106, 0.3757, 0.2561], ["H", "2a", 0.0135, 0.5224, 0.249], ["H", "2a", 0.0173, 0.2275, 0.863], ["H", "2a", 0.0658, 0.1688, 0.2928], ["H", "2a", 0.0511, 0.8368, 0.5035], ["H", "2a", 0.1322, 0.3533, 0.7064], ["H", "2a", 0.1337, 0.4831, 0.7862], ["H", "2a", 0.1734, 0.5879, 0.4753], ["H", "2a", 0.1894, 0.969, 0.5686], ["H", "2a", 0.2033, 0.1639, 0.444], ["H", "2a", 0.2614, 0.7443, 0.0855], ["H", "2a", 0.2644, 0.9618, 0.1753], ["H", "2a", 0.2747, 0.9802, 0.9579], ["H", "2a", 0.2863, 0.8359, 0.2759], ["H", "2a", 0.2958, 0.5984, 0.6277], ["H", "2a", 0.31, 0.4589, 0.5458], ["H", "2a", 0.306, 0.2491, 0.0346], ["H", "2a", 0.3272, 0.0883, 0.3217], ["H", "2a", 0.3188, 0.8857, 0.4536], ["H", "2a", 0.3501, 0.3528, 0.3458], ["H", "2a", 0.4749, 0.8043, 0.773], ["H", "2a", 0.4973, 0.4641, 0.2613], ["N", "2a", 0.0097, 0.8508, 0.9953], ["N", "2a", 0.03, 0.4284, 0.7267], ["N", "2a", 0.2148, 0.383, 0.1668], ["Br", "2a", 0.3485, 0.19, 0.6907], ["Br", "2a", 0.3718, 0.5903, 0.9084]], "relaxed_in": "r²SCAN+rVV10", "starting_structure": "a measured one from the Crystallography Open Database"}, "values": {"band_gap_eV": 5.22, "gap_type": "direct", "valence_top_at": "zone-boundary point k = (0.5, 0, −0.5)", "conduction_bottom_at": "zone-boundary point k = (0.5, 0, −0.5)", "least_direct_gap_eV": 5.22, "band_gap_with_spin_orbit_eV": 5.12}, "ground_state": {"method": "r²SCAN+rVV10", "program": "dft", "energy_above_hull_meV_per_atom": 123, "band_gap_eV": 4.29, "magnetic_order": "none"}, "notes_on_the_results": {"notes": ["The valence bands are as high at the zone-boundary point k = (0.5, 0, 0), to within 0.01 eV.", "The gap with spin–orbit coupling is HSE06's, less the 0.10 eV that the coupling takes from the gap in r²SCAN on this structure."]}, "run_times": {"this_property": ["HSE06 single point with band energies (72 atoms, 8 k-points, bands at 6 k-points): 53 s on 32 vCPUs (Intel Xeon).", "r²SCAN single point, 2 runs (72 atoms): 11 s (16 k-points) and 28 s (60 k-points) on 16 vCPUs (AMD EPYC).", "r²SCAN single point with band energies, 3 runs (72 atoms, 16 k-points): from 16 s (bands at 20 k-points) to 43 s (bands at 65 k-points) on 16 vCPUs (AMD EPYC), summing to 87 s.", "r²SCAN+SOC single point with band energies (72 atoms, 16 k-points, with a search for the band edges over many further k-points): 2.6 min on 16 vCPUs (AMD EPYC).", "Together these used 1.7 vCPU-hours.", "Of these, the runs added for a study of the band edges with spin–orbit coupling (methods run: r²SCAN, r²SCAN+SOC) used 76 vCPU-minutes.", "A calculation may also rest on runs that weren't added for it."]}}